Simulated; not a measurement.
{"formula": "Sc2Zr3In3", "space_group": "Pmmm", "property": "magnetic ground state among collinear orders", "method": {"name": "r²SCAN", "program": "dft", "known_error": "On metals with no moment on V to Ni or in an f shell in our tests, it told rightly whether a magnet has a net moment or is an antiferromagnet in 4 of 7, gave moments to 7 of 18 that have no magnetic order, and made weak magnets' moments several times too large. Its competing phases and elements may have used any of our builds. Put on one zero, their energies agreed within 0.13 meV per atom in nine of ten, but about one magnetic run in fifty ended in another state."}, "notes": ["The moments are spins alone, and a site's is that within a sphere whose radius is about 0.4 of its atom's shortest bond.", "A label such as Zr1 counts that element's sites, in the structure's order."], "caution": "Some of these results are doubtful; see the notes after them.", "structure": {"cell": {"a": 4.514, "b": 4.559, "c": 8.701}, "sites": [["Sc", "2q", 0, 0, 0.2526], ["Zr", "1e", 0, 0.5, 0], ["Zr", "2t", 0.5, 0.5, 0.2551], ["In", "1b", 0.5, 0, 0], ["In", "1d", 0.5, 0, 0.5], ["In", "1g", 0, 0.5, 0.5]], "relaxed_in": "r²SCAN", "starting_structure": "a calculated one from the Alexandria database"}, "values": {"magnetic_order": "antiferromagnetic", "kind_of_order_is_decided_in_this_method": true, "net_moment_μB_per_formula_unit": 0.0, "site_moments_μB": {"Zr1": [0.27, -0.27], "Zr2": [0.42, -0.42]}, "list_of_orders": [{"order": "the ground state's order (spins opposed in all of the Zr1–Zr2 pairs at 3.17 Å, none of the Zr2–Zr2 pairs at 4.29 Å, none at 4.46 Å and all at 4.55 Å)", "energy_meV_per_magnetic_atom": -9.4}, {"order": "spins opposed in all of the Zr2–Zr2 pairs at 4.29 Å, none at 4.46 Å and none at 4.55 Å (0.3 μB on Sc and 0.5 μB on only 2/3 of the Zr)", "energy_meV_per_magnetic_atom": -3.9}, {"order": "parallel spins (0.2 μB on Sc and 0.2 to 0.5 μB on only 2/3 of the Zr)", "energy_meV_per_magnetic_atom": -1.7}, {"order": "parallel spins (0.2 μB on Sc and 0.4 μB on only 2/3 of the Zr)", "energy_meV_per_magnetic_atom": 0}]}, "ground_state": {"method": "r²SCAN", "program": "dft", "energy_above_hull_meV_per_atom": 55}, "notes_on_the_results": {"notes": ["By their coarse meshes of k-points, the list's energies can be several meV off.", "Spins are opposed in all of the Zr1–Zr2 pairs at 3.17 Å and in none of the Zr2–Zr2 pairs at 4.26 Å. The spins form alternating (210) layers, 2.0 Å apart. DFT often gives a metal weak moments that the real one lacks, so this one's may not be real.", "This is the lowest state found from 35 collinear starts. The list's distances and energies, per Zr, are from rougher runs with fewer k-points, on the structure relaxed from parallel spins. With the two compared states relaxed and with the full k-points, this state lies 6.9 meV per Zr below the state that is the list's zero. The list leaves out further states, from +1.2 up."]}}